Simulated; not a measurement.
{"fragment": "Co(NO)", "formula": "CoNO", "face": "CoSi₂(111)", "about": "Part of a network of reactions for the thermal atomic layer deposition of CoSi2 on itself. The slab was cut from the crystal at rev-vdW-DF2's lattice (a = 5.349 Å), and is 10.7 Å thick, with its lowest 50% of atoms held and Si outermost. In rev-vdW-DF2 it had the lowest surface energy of 18 endings of 9 low-index faces that aren't polar, each in its smallest cell, at chemical potentials midway between those of the film's equilibria with its two neighbouring solids. In rev-vdW-DF2's tests of this slab with Cl, CO and an adatom, a finer k-mesh than the energies' moved an energy of adsorption by up to 0.02 eV (1.6%), a wider cell (where the site was the same) by 0.01 eV (1.2%), and more held layers by 0.09 eV (7.5%), where the percentages are of those energies' mean size.", "method": "Plane-wave PAW DFT. rev-vdW-DF2 made the structures and vibrations, from starts that learned potentials proposed, and r²SCAN+rVV10, optB88-vdW and RPBE are single points on those structures. optB88-vdW is close kin to rev-vdW-DF2, so their agreement shows little, and RPBE has no dispersion, so it binds large fragments too weakly. A star marks what is adsorbed. Each fragment is alone in its cell on a clean face, where a film that grows is crowded and rough. Energies are electronic, with no zero-point energy unless they say so. The slab is Co36Si72, with its lowest 54 atoms held, in a cell of 1.12 nm² by 27.5 Å, with a dipole correction. Its k-mesh is 2×2 shifted for structures and 3×3 shifted for energies, which are extrapolated from a Gaussian smearing of 0.2 eV. Each energy had a search for lower electronic states. rev-vdW-DF2's also tested for a magnet, and the other methods have spin only where it found one. Free molecules and solids were relaxed in rev-vdW-DF2 too, in cells and meshes of their own, and each method has one cutoff for them and the slab. Atoms count as bonded within 1.22 times the sum of their covalent radii plus 0.1 Å, and hollows of different stacking aren't told apart. Wavenumbers are with the slab held still, so by the reduced mass the stretch of a bond to one of its atoms is too low, by up to about half where that atom is much the lighter.", "search": "The learned potential PET-MAD relaxed 112 starts, which were made by docking it at random sites. It then tried 64 changes to the lowest. Another learned potential relaxed 144 more starts. DFT relaxed 3 of the proposed structures.", "known_errors": ["Against 9 binding energies of H, O and small molecules on Ru, Rh and Ir, derived from measurements, the mean absolute error was 0.33 eV (29% of the mean size) in rev-vdW-DF2, 0.49 (43%) in r²SCAN+rVV10, 0.33 (29%) in optB88-vdW and 0.29 (25%) in RPBE. In rev-vdW-DF2, all of them were too strong. RPBE's error is mostly that of NH₃ and two alkanes, which it binds too weakly or not at all. In rev-vdW-DF2, 7 differences between them of over 0.2 eV (0.61 on average) were 25% off, and 100% had the right sign. So rev-vdW-DF2 missed our pass mark (0.2 eV and 25%, with differences under 50% off and 85% right in sign). Trends between faces are barely tested. No measured case had a halogen, a precursor or a large ligand, or was on Mo or a compound.", "In all 26 whole reactions that were checked against tabulated enthalpies (of metal halides, carbonyls and RuO₄), all four methods put the way from the gaseous precursor to the film too far uphill, by a mean 1.6 to 1.9 eV a molecule (47% to 57% of the mean size). Their spread doesn't show this error, and how it's shared among the steps is unknown.", "A random 75 early fragments were searched again, about three times as hard and from another seed. In rev-vdW-DF2 that found a state over 0.1 eV lower (3% of a mean formation energy) in 6 of them, by at most 0.8 eV. The larger ones among them had had about 50 to 65 starts on PET-MAD, where later ones have 112."], "first_starts_that_became_something_else_on_PET-MAD": {"CoN* + O*": 8}, "formation_energy_eV": {"reaction": "Co(solid) + NH3(g) + H2O(g) → Co(NO)* + 2.5 H2(g)", "rev-vdW-DF2": 1.16, "r²SCAN+rVV10": 1.59, "optB88-vdW": 1.15, "RPBE": 1.3, "range": "0.44 eV, 34% of their mean size (0.44 eV without RPBE)", "signs": "agree"}, "in_rev-vdW-DF2": {"bonded": "Co to 3 Co and 4 Si", "bonds_to_the_slab_Å": {"Co1–Si(s)": [2.34, 2.34, 2.35, 2.38], "Co1–Co(s)": [2.65, 2.65, 2.65]}, "own_bonds_Å": {"Co1–N2": 1.64, "N2–O3": 1.16}, "bader_charge_e": -0.14, "bader_charges_e": {"Co1": 0.13, "N2": 0.1, "O3": -0.36}, "work_function_eV": {"clean": 5.15, "with_it": 5.08}, "d_band_centre_of_the_bonded_atoms_when_clean_eV": -1.26, "largest_move_of_a_slab_atom_Å": 0.09, "wavenumbers_cm-1": "42 43 172 194 194 410 414 620 1828", "poses_and_their_eV_above_it_on_the_structures_mesh": [["Co to 3 Co and 4 Si", 0.0], ["Co to 3 Co and 4 Si; N to 1 Co and 1 Si; O to 1 Si", 1.07]], "structure_Å": "Co1 0.00 0.00 0.85; N2 0.00 0.00 2.49; O3 -0.01 0.00 3.66; Si(s) 0.00 0.00 -1.53; Co(s) -1.87 -1.08 -0.68; Co(s) 0.01 2.16 -0.68; Co(s) 1.87 -1.08 -0.68; Si(s) -1.92 1.11 0.09; Si(s) 0.00 -2.22 0.08; Si(s) 1.92 1.11 0.08"}, "run_times": ["a search for a fragment's poses with the learned potential PET-MAD (111 atoms): 1,126 s on 16 vCPUs (AMD EPYC).", "relaxations with a learned potential, and not DFT (111 atoms): 20 s on one shared H100.", "rev-vdW-DF2 relaxation of a slab, 4 runs (108 to 111 atoms): 32 to 235 s each on 16 vCPUs (AMD EPYC).", "rev-vdW-DF2 single point on a slab, with a search for lower electronic states, 3 runs (108 to 111 atoms): 19 to 512 s each on 16 vCPUs (AMD EPYC).", "r²SCAN+rVV10 single point on a slab, with a search for lower electronic states, 2 runs (108 to 111 atoms): 115 to 220 s each on 16 vCPUs (AMD EPYC).", "optB88-vdW single point on a slab, with a search for lower electronic states, 2 runs (108 to 111 atoms): 45 to 69 s each on 16 vCPUs (AMD EPYC).", "RPBE single point on a slab, with a search for lower electronic states, 2 runs (108 to 111 atoms): 34 to 62 s each on 16 vCPUs (AMD EPYC).", "rev-vdW-DF2 force constants of an adsorbate by finite differences in the DFT code (111 atoms): 348 s on 16 vCPUs (AMD EPYC)."]}